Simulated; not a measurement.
{"layers_of": "CHC", "formula": "C2H", "series": "Only the coverage changes.", "face": "Ni(111)", "about": "Part of a network of reactions for the thermal atomic layer deposition of Ni on itself. The slab was cut from the crystal at rev-vdW-DF2's lattice (a = 3.497 Å), and is 6.1 Å thick, with its lowest 50% of atoms held. It's a magnet in rev-vdW-DF2, with up to 0.7 μB on an atom, and the learned potentials that proposed its structures take no spin. In rev-vdW-DF2's tests of this slab with Cl, CO and an adatom, a finer k-mesh than the energies' moved an energy of adsorption by up to 0.01 eV (0.8%), a wider cell (where the site was the same) by 0.007 eV (0.4%), and more held layers by 0.01 eV (0.6%), where the percentages are of those energies' mean size. r²SCAN+rVV10 makes the clean slab a stronger magnet than rev-vdW-DF2 does (0.81 μB an atom against 0.65), and can stand apart on it: counted from CH₄ and H₂, it puts a C atom 0.48 eV higher, against at most 0.13 on the pure metals without spin.", "method": "Plane-wave PAW DFT in our DFT code. rev-vdW-DF2 made the structures and vibrations, from starts that learned potentials proposed, and r²SCAN+rVV10, optB88-vdW and RPBE are single points on those structures. optB88-vdW is close kin to rev-vdW-DF2, so their agreement shows little. RPBE has no dispersion, so it binds large fragments too weakly, to the slab and to each other. A star marks what is adsorbed. Energies are electronic, with no zero-point energy unless they say so. PET-MAD ran with D3 dispersion. The slab is Ni64, with its lowest 32 atoms held, in a cell of 0.85 nm² by 22.5 Å, with a dipole correction. Its k-mesh is 2×2 shifted for structures and 3×3 shifted for energies, which are extrapolated from a Gaussian smearing of 0.2 eV. Each energy had a search for lower electronic states. rev-vdW-DF2's also tested for a magnet, and the other methods have spin only where it found one. Each layer is the lowest that was found with every copy whole and touching the slab, and with no atom of the slab over about 1.8 Å from its site. It has to repeat with the cell, so an order that doesn't fit is missed. Copies may not come within bonding distance, of about 1.25 single bonds, except by metal, Si or B atoms, or as bare P. Nothing here tests a layer against breaking up, or against a compound of the film.", "known_errors": ["Against 9 binding energies of H, O and small molecules on Ru, Rh and Ir, derived from measurements, the mean absolute error was 0.33 eV (29% of the mean size) in rev-vdW-DF2, 0.49 (43%) in r²SCAN+rVV10, 0.33 (29%) in optB88-vdW and 0.29 (25%) in RPBE. In rev-vdW-DF2, all of them were too strong. RPBE's error is mostly that of NH₃ and two alkanes, which it binds too weakly or not at all. In rev-vdW-DF2, 7 differences between them of over 0.2 eV (0.61 on average) were 25% off, and 100% had the right sign. So rev-vdW-DF2 missed our pass mark (0.2 eV and 25%, with differences under 50% off and 85% right in sign). Trends between faces are barely tested. No measured case had a halogen, a precursor or a large ligand, or was on Mo or a compound.", "Against the 7 densest layers seen in vacuum on Ru and Rh, the mean absolute error was 0.10 of a layer (17% of the mean size) in rev-vdW-DF2, 0.14 (23%) in r²SCAN+rVV10, 0.10 (17%) in optB88-vdW and 0.08 (14%) in RPBE. Ours end where one more molecule binds by under 30 kT, partly at assumed temperatures, and Cl's and Br's were 56% and 31% too dense in rev-vdW-DF2, though slow sticking may limit the measured ones. Against 2 measured falls of binding with coverage on Ru, the mean absolute error was 0.18 eV (41% of the mean size) in rev-vdW-DF2, 0.15 (34%) in r²SCAN+rVV10, 0.18 (40%) in optB88-vdW and 0.07 (16%) in RPBE. So rev-vdW-DF2 met our pass mark (20% in the layers, and 0.2 eV and 50% in the falls). No measured case was of a large ligand, or on Mo or a compound.", "For 42 random fragments and faces, a search twice as long from another seed differed by 0.010 eV a copy on average over 216 counts (4% of their mean change with coverage), and 0.24 at worst, where no atom of the slab had moved by over 0.8 Å. Where one had, it was 0.037 eV a copy on average over 69 counts (11% of their mean change with coverage), and 0.23 at worst.", "In 54 random cases with no spin in the narrower cells, VASP's r²SCAN+rVV10 gave the changes in a copy's mean energy with coverage within 0.011 eV of this program's on average (2.4% of their mean size), and 0.05 eV at worst."], "search": "At each count the learned potential PET-MAD began 80 to 96 relaxations, of ordered and random arrangements and of changes to the lowest. Another learned potential also ranked the lowest, with short anneals. DFT relaxed up to 4 of each count, and a lower one may exist.", "reaction": "2 CH4(g) → CHC* + 3.5 H2(g)", "how_to_read": "A further copy's energy is the mean for those added since the row before. Structures have z from the clean slab's highest atom. Distances between copies leave out H. Only the last listed copy vibrates, with everything else still, and it needn't be a typical one.", "clean_face_in_rev-vdW-DF2": {"sides_Å": [[9.89, 0.0], [-4.95, 8.57]], "repeats_of_its_smallest_cell": 16, "work_function_eV": 5.33, "highest_atoms_Å": "Ni 1.24 0.71 -2.00; Ni 0.00 2.85 -2.00; Ni -1.23 5.00 -2.00; Ni -2.47 7.14 -2.00; Ni 3.71 0.71 -2.00; Ni 2.48 2.85 -2.00; Ni 1.24 4.99 -2.00; Ni 0.00 7.14 -2.00; Ni 6.18 0.71 -2.00; Ni 4.95 2.85 -2.00; Ni 3.71 4.99 -2.00; Ni 2.48 7.14 -2.00; Ni 8.66 0.71 -2.00; Ni 7.42 2.85 -2.00; Ni 6.18 4.99 -2.00; Ni 4.95 7.14 -2.00; Ni 0.00 0.00 0.00; Ni -1.23 2.14 0.00; Ni -2.47 4.28 0.00; Ni -3.71 6.42 0.00; Ni 2.47 0.00 0.00; Ni 1.24 2.14 0.00; Ni 0.00 4.28 0.00; Ni -1.23 6.42 0.00; Ni 4.95 0.00 0.00; Ni 3.71 2.14 0.00; Ni 2.47 4.28 0.00; Ni 1.24 6.42 0.00; Ni 7.42 0.00 0.00; Ni 6.18 2.14 0.00; Ni 4.95 4.28 0.00; Ni 3.71 6.42 0.00"}, "layers": [{"copies": 1, "per_nm²": 1.2, "each_further_copy_eV": {"rev-vdW-DF2": 2.53, "r²SCAN+rVV10": 2.81, "optB88-vdW": 2.61, "RPBE": 3.31, "range": "0.78 eV, 28% of their mean size (0.28 eV without RPBE)", "signs": "agree"}, "in_rev-vdW-DF2": {"copies_by_their_bonds": {"C to 3 Ni (×2)": 1}, "bonds_to_the_slab_Å": {"C–Ni": "1.81 to 2.06"}, "mean_bader_charge_e": -0.67, "work_function_eV": 5.1, "moment_of_the_cell_μB": {"clean": 41.45, "with_it": 40.16}, "largest_move_of_a_slab_atom_Å": 0.12, "the_last_copy's_wavenumbers_cm-1": "234 313 391 420 479 709 870 1343 3028", "structure_Å": "C 1.25 3.57 1.19; C 0.10 2.90 1.49; H -0.35 2.65 2.46"}}, {"copies": 2, "per_nm²": 2.4, "each_further_copy_eV": {"rev-vdW-DF2": 2.52, "r²SCAN+rVV10": 2.78, "optB88-vdW": 2.61, "RPBE": 3.33, "range": "0.81 eV, 29% of their mean size (0.26 eV without RPBE)", "signs": "agree"}, "mean_of_all_copies_eV": {"rev-vdW-DF2": 2.53, "r²SCAN+rVV10": 2.79, "optB88-vdW": 2.61, "RPBE": 3.32}, "in_rev-vdW-DF2": {"copies_by_their_bonds": {"C to 3 Ni (×2)": 2}, "bonds_to_the_slab_Å": {"C–Ni": "1.81 to 2.07"}, "to_the_nearest_other_copy_Å": "4.36", "mean_bader_charge_e": -0.68, "work_function_eV": 4.89, "moment_of_the_cell_μB": {"clean": 41.45, "with_it": 38.8}, "largest_move_of_a_slab_atom_Å": 0.14, "the_last_copy's_wavenumbers_cm-1": "231 325 393 424 480 706 877 1331 3025", "structure_Å": "C 1.26 3.58 1.19; C 0.11 2.92 1.49; H -0.33 2.66 2.46; C 1.26 9.27 1.18; C 1.26 7.94 1.48; H 1.25 7.43 2.45"}}, {"copies": 3, "per_nm²": 3.5, "each_further_copy_eV": {"rev-vdW-DF2": 2.68, "r²SCAN+rVV10": 2.87, "optB88-vdW": 2.77, "RPBE": 3.5, "range": "0.82 eV, 28% of their mean size (0.19 eV without RPBE)", "signs": "agree"}, "mean_of_all_copies_eV": {"rev-vdW-DF2": 2.58, "r²SCAN+rVV10": 2.82, "optB88-vdW": 2.66, "RPBE": 3.38}, "in_rev-vdW-DF2": {"copies_by_their_bonds": {"C to 3 Ni (×2)": 3}, "bonds_to_the_slab_Å": {"C–Ni": "1.80 to 2.08"}, "to_the_nearest_other_copy_Å": "4.32", "mean_bader_charge_e": -0.68, "work_function_eV": 4.67, "moment_of_the_cell_μB": {"clean": 41.45, "with_it": 37.51}, "largest_move_of_a_slab_atom_Å": 0.14, "the_last_copy's_wavenumbers_cm-1": "215 321 391 419 480 703 872 1346 3027", "structure_Å": "C -1.28 4.99 1.19; C -2.43 5.66 1.48; H -2.86 5.92 2.45; C 2.51 2.87 1.19; C 3.66 3.55 1.48; H 4.08 3.81 2.46; C 8.69 -0.71 1.21; C 8.68 0.62 1.50; H 8.69 1.14 2.46"}}, {"copies": 4, "per_nm²": 4.7, "each_further_copy_eV": {"rev-vdW-DF2": 2.78, "r²SCAN+rVV10": 2.86, "optB88-vdW": 2.86, "RPBE": 3.57, "range": "0.79 eV, 26% of their mean size (0.08 eV without RPBE)", "signs": "agree"}, "mean_of_all_copies_eV": {"rev-vdW-DF2": 2.63, "r²SCAN+rVV10": 2.83, "optB88-vdW": 2.71, "RPBE": 3.43}, "in_rev-vdW-DF2": {"copies_by_their_bonds": {"C to 3 Ni (×2)": 4}, "bonds_to_the_slab_Å": {"C–Ni": "1.81 to 2.06"}, "to_the_nearest_other_copy_Å": "3.85", "mean_bader_charge_e": -0.68, "work_function_eV": 4.54, "moment_of_the_cell_μB": {"clean": 41.45, "with_it": 36.93}, "largest_move_of_a_slab_atom_Å": 0.12, "the_last_copy's_wavenumbers_cm-1": "229 310 370 418 480 696 863 1362 3028", "structure_Å": "C 4.93 5.70 1.22; C 6.10 5.08 1.50; H 6.58 4.82 2.45; C 7.40 1.42 1.22; C 8.57 0.79 1.50; H 9.06 0.53 2.45; C 2.47 1.40 1.22; C 2.50 2.73 1.50; H 2.52 3.28 2.45; C 0.00 5.68 1.22; C 0.03 7.01 1.50; H 0.04 7.56 2.45"}}, {"copies": 5, "per_nm²": 5.9, "each_further_copy_eV": {"rev-vdW-DF2": 3.82, "r²SCAN+rVV10": 4.29, "optB88-vdW": 3.82, "RPBE": 4.75, "range": "0.93 eV, 22% of their mean size (0.47 eV without RPBE)", "signs": "agree"}, "mean_of_all_copies_eV": {"rev-vdW-DF2": 2.87, "r²SCAN+rVV10": 3.12, "optB88-vdW": 2.93, "RPBE": 3.69}, "in_rev-vdW-DF2": {"copies_by_their_bonds": {"C to 2 Ni; C to 3 Ni": 3, "C to 3 Ni (×2)": 2}, "bonds_to_the_slab_Å": {"C–Ni": "1.79 to 2.08"}, "to_the_nearest_other_copy_Å": "2.93 to 3.74", "mean_bader_charge_e": -0.62, "work_function_eV": 4.27, "moment_of_the_cell_μB": {"clean": 41.45, "with_it": 33.96}, "largest_move_of_a_slab_atom_Å": 0.52, "the_last_copy_is_bonded": "C to 2 Ni; C to 3 Ni", "the_last_copy's_wavenumbers_cm-1": "257 334 430 461 515 677 891 1371 3093", "structure_Å": "C 8.63 3.56 1.20; C 7.78 2.61 1.68; H 7.69 2.17 2.68; C 0.07 7.17 1.17; C 1.23 7.81 1.47; H 1.68 8.03 2.45; C 4.96 6.93 1.24; C 5.61 5.81 1.63; H 6.06 5.46 2.57; C 4.82 2.90 1.34; C 3.68 3.61 1.56; H 3.20 3.90 2.51; C 2.16 1.12 1.19; C 0.92 1.18 1.71; H 0.50 1.50 2.67"}}, {"copies": 6, "per_nm²": 7.1, "each_further_copy_eV": {"rev-vdW-DF2": 3.77, "r²SCAN+rVV10": 4.07, "optB88-vdW": 3.78, "RPBE": 4.64, "range": "0.87 eV, 21% of their mean size (0.30 eV without RPBE)", "signs": "agree"}, "mean_of_all_copies_eV": {"rev-vdW-DF2": 3.02, "r²SCAN+rVV10": 3.28, "optB88-vdW": 3.07, "RPBE": 3.85}, "in_rev-vdW-DF2": {"copies_by_their_bonds": {"C to 2 Ni; C to 3 Ni": 4, "C to 3 Ni (×2)": 2}, "bonds_to_the_slab_Å": {"C–Ni": "1.77 to 2.06"}, "to_the_nearest_other_copy_Å": "2.91", "mean_bader_charge_e": -0.6, "work_function_eV": 4.08, "moment_of_the_cell_μB": {"clean": 41.45, "with_it": 32.88}, "largest_move_of_a_slab_atom_Å": 0.75, "the_last_copy_is_bonded": "C to 2 Ni; C to 3 Ni", "the_last_copy's_wavenumbers_cm-1": "266 369 441 445 506 691 899 1356 3086", "structure_Å": "C 6.24 4.69 1.29; C 6.92 3.58 1.66; H 7.42 3.26 2.57; C -2.18 7.24 1.29; C -0.88 7.21 1.66; H -0.34 6.93 2.57; C 4.84 1.49 1.26; C 5.97 0.84 1.65; H 6.35 0.62 2.65; C 3.55 7.94 1.30; C 4.63 7.32 1.83; H 4.91 7.16 2.88; C 1.55 5.07 1.24; C 2.84 5.03 1.63; H 3.37 4.74 2.55; C 0.09 2.55 1.24; C 0.78 1.45 1.64; H 1.29 1.14 2.55"}}, {"copies": 7, "per_nm²": 8.3, "mean_of_all_copies_eV": {"rev-vdW-DF2": 3.12, "r²SCAN+rVV10": 3.45, "optB88-vdW": 3.14, "RPBE": 3.91}, "in_rev-vdW-DF2": {"copies_by_their_bonds": {"C to 2 Ni; C to 3 Ni": 5, "C to 2 Ni; C to 4 Ni": 2}, "bonds_to_the_slab_Å": {"C–Ni": "1.79 to 2.29"}, "to_the_nearest_other_copy_Å": "2.57 to 2.94", "mean_bader_charge_e": -0.59, "work_function_eV": 3.91, "moment_of_the_cell_μB": {"clean": 41.45, "with_it": 31.91}, "largest_move_of_a_slab_atom_Å": 1.34, "the_last_copy_is_bonded": "C to 2 Ni; C to 4 Ni", "the_last_copy's_wavenumbers_cm-1": "324 369 411 469 545 692 835 1376 3107", "structure_Å": "C 1.44 3.22 1.48; C 2.73 3.13 1.88; H 3.18 3.34 2.86; C 3.88 0.13 1.31; C 4.43 1.13 2.08; H 4.27 1.34 3.14; C 7.85 3.47 1.29; C 6.58 3.41 1.82; H 6.24 3.87 2.76; C 3.48 9.29 1.23; C 2.37 8.93 1.93; H 2.19 8.20 2.72; C 0.37 5.96 1.60; C -0.40 5.62 2.59; H -0.58 5.51 3.65; C -3.72 7.90 1.30; C -3.19 6.90 2.04; H -3.50 6.41 2.96; C 4.67 5.28 0.88; C 3.53 5.55 1.56; H 3.22 5.86 2.56"}}, {"copies": 8, "per_nm²": 9.4, "mean_of_all_copies_eV": {"rev-vdW-DF2": 3.48, "r²SCAN+rVV10": 3.77, "optB88-vdW": 3.5, "RPBE": 4.31}, "in_rev-vdW-DF2": {"copies_by_their_bonds": {"C to 2 Ni; C to 3 Ni": 3, "C to 2 Ni; C to 4 Ni": 3, "C to 3 Ni": 1, "C to 1 Ni; C to 3 Ni": 1}, "bonds_to_the_slab_Å": {"C–Ni": "1.81 to 2.33"}, "to_the_nearest_other_copy_Å": "2.60 to 2.79", "mean_bader_charge_e": -0.53, "work_function_eV": 3.77, "moment_of_the_cell_μB": {"clean": 41.45, "with_it": 32.14}, "largest_move_of_a_slab_atom_Å": 1.59, "the_last_copy_is_bonded": "C to 2 Ni; C to 4 Ni", "the_last_copy's_wavenumbers_cm-1": "318 359 452 483 526 682 908 1414 3120", "structure_Å": "C 0.06 7.22 1.27; C -0.21 8.27 2.07; H 0.41 8.77 2.82; C -3.90 8.77 1.10; C -3.48 7.98 2.10; H -3.79 7.49 3.02; C -0.14 2.92 1.51; C -0.11 2.89 2.75; H 0.00 2.81 3.82; C 3.38 5.43 1.41; C 2.08 5.37 1.78; H 1.57 5.10 2.70; C 7.72 1.16 1.02; C 8.18 0.00 1.52; H 8.23 -0.54 2.46; C 2.50 2.62 1.29; C 3.18 1.96 2.24; H 3.67 2.22 3.18; C 5.54 2.87 1.52; C 5.61 3.54 2.60; H 5.96 3.72 3.61; C -3.07 5.56 1.26; C -1.80 5.30 1.60; H -1.26 4.93 2.47"}}], "denser_layers": "The search stopped once further copies bound over 3.5 eV more weakly than a lone one on PET-MAD. The last rows may lie past any real saturation.", "whether_the_methods_agree_on_further_copies": {"margin_eV": 0.05, "on_each_member's_sign": {"agree": 6, "disagree": 0}, "on_each_pair's_order": {"agree": 12, "disagree": 0, "too_close_to_tell": 3}}, "doubts": ["Some of these results are doubtful; see the notes after them."], "notes_on_the_results": {"doubts": ["With 7, 8 in the cell, atoms of the slab move by up to 1.6 Å, which the listed structures don't show. So those energies include a lifting of atoms or a rebuilding of the face, which wasn't searched for itself. They can lie several eV a cell above the lowest, so no further copy's energy is listed between such a row and the next."]}, "run_times": ["a search for a fragment's layers with the learned potential PET-MAD (88 atoms): 1,858 s on 16 vCPUs (AMD EPYC).", "anneals by molecular dynamics, and relaxations with a learned potential, and not DFT, 8 runs (67 to 88 atoms): 71 to 161 s each on one shared H100.", "relaxations with a learned potential, and not DFT, 8 runs (67 to 88 atoms): 1 to 6 s each on one shared H100.", "rev-vdW-DF2 relaxation of a slab in our DFT code, 32 runs (64 to 88 atoms): 78 to 539 s each on 16 vCPUs (AMD EPYC, Intel Xeon).", "rev-vdW-DF2 single point on a slab in our DFT code, with a search for lower electronic states, 10 runs (64 to 88 atoms): 145 to 582 s each on 16 vCPUs (AMD EPYC, Intel Xeon).", "r²SCAN+rVV10 single point on a slab in our DFT code, with a search for lower electronic states, 9 runs (64 to 88 atoms): 394 to 1,450 s each on 16 vCPUs (AMD EPYC, Intel Xeon).", "optB88-vdW single point on a slab in our DFT code, with a search for lower electronic states, 9 runs (64 to 88 atoms): 158 to 605 s each on 16 vCPUs (AMD EPYC, Intel Xeon).", "RPBE single point on a slab in our DFT code, with a search for lower electronic states, 9 runs (64 to 88 atoms): 155 to 643 s each on 16 vCPUs (AMD EPYC, Intel Xeon).", "rev-vdW-DF2 force constants of an adsorbate by finite differences in our DFT code, 8 runs (67 to 88 atoms): 341 to 953 s each on 16 vCPUs (AMD EPYC, Intel Xeon)."]}